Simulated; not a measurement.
{"formula": "MgZr2Ta", "space_group": "Cmmm", "property": "relaxed structure and formation energy", "method": {"name": "r²SCAN", "program": "dft", "known_error": "On alloys and other crystals with few anions or none in our tests, it missed measured formation enthalpies by 0.05 eV per atom and volumes by 1.5% on average. Its competing phases and elements may have used any of our builds. Put on one zero, their energies agreed within 0.13 meV per atom in nine of ten, but about one magnetic run in fifty ended in another state."}, "notes": ["The values with spin–orbit coupling rest on a further run, with no atom moved. All the others leave it out.", "The hull is built from a list of measured and predicted phases of these elements, in the same method. Most of those were relaxed by a learned potential and then loosely by DFT, which in a few left the potential's cell as it was.", "In our tests the cohesive energies of 22 transition metals missed by 0.4 eV per atom on average, and a compound carries its elements' errors in proportion.", "The states at the Fermi level are averaged over about 0.1 eV.", "The formation energy is relative to hcp Mg, ω-Zr (lower in r²SCAN than its usual form) and bcc Ta.", "Our list of phases has no other structure of this formula, so none was compared."], "caution": "Some of these results are doubtful; see the notes after them.", "structure": {"cell": {"a": 3.748, "b": 4.68, "c": 9.847}, "sites": [["Mg", "2a", 0, 0, 0], ["Zr", "4l", 0, 0.5, 0.2716], ["Ta", "2d", 0, 0, 0.5]], "relaxed_in": "r²SCAN", "before_relaxation": {"source": "a calculated one from the Alexandria database", "space_group": "Cmmm", "cell": {"a": 3.671, "b": 4.741, "c": 9.932}, "sites": [["Mg", "2a", 0, 0, 0], ["Zr", "4l", 0, 0.5, 0.2701], ["Ta", "2d", 0, 0, 0.5]]}}, "values": {"formation_energy_eV_per_atom": 0.076, "energy_above_hull_meV_per_atom": 90, "cohesive_energy_eV_per_atom": 5.19, "band_gap_eV": 0.0, "states_at_fermi_level_per_eV_per_atom": 0.74, "unenhanced_sommerfeld_coefficient_mJ_per_K2_per_mol_of_atoms": 1.75, "density_g_per_cm3": 7.45, "volume_Å3_per_atom": 21.59, "magnetic_order": "none", "formation_energy_with_spin_orbit_eV_per_atom": 0.075, "band_gap_with_spin_orbit_eV": 0.0, "states_at_fermi_level_with_spin_orbit_per_eV_per_atom": 0.77, "dimensions_of_bonding": 3, "is_polar": false, "nearest_neighbours_Å": {"Zr–Ta": 2.93, "Mg–Mg": 3.0}, "neighbours": {"Mg": "4 Mg at 3.00 Å and 8 Zr (4 at 3.27 and 4 at 3.55 Å)", "Zr": "4 Ta (2 at 2.93 and 2 at 3.25 Å), 6 Zr (4 at 3.00 and 2 at 3.75 Å) and 4 Mg (2 at 3.27 and 2 at 3.55 Å)", "Ta": "8 Zr (4 at 2.93 and 4 at 3.25 Å) and 4 Ta at 3.00 Å [cuboctahedron]"}, "lowest_mixture_of_other_formulas": [{"formula": "MgZr", "space_group": "P4/nmm", "share_of_atoms": 0.5, "formation_energy_eV_per_atom": -0.023, "structure_is_from": "OQMD"}, {"formula": "Ta", "space_group": "P-42_1m", "share_of_atoms": 0.25, "formation_energy_eV_per_atom": -0.01, "lies_below_the_elements_reference": true, "structure_is_from": "the Materials Project"}, {"formula": "Zr", "share_of_atoms": 0.25}], "energy_above_that_mixture_meV_per_atom": 90}, "notes_on_the_results": {"notes": ["DFT reaches this structure both by itself and after a learned potential has taken the relaxation's first steps. No distortion of lower symmetry was looked for, except any that an order of spins or orbitals brings, so the crystal may be unstable against one.", "In a separate calculation of its elastic constants at 0 K, a strain lowered the structure's energy, so it came out mechanically unstable. These values are for it undistorted.", "No lower state came from starting with parallel or opposed spins."]}, "run_times": {"relaxation_and_ground_state": ["The learned potential PET-MAD, first guess at the structure, which DFT may not use (4 atoms): 10 s on 4 vCPUs (AMD EPYC).", "r²SCAN single point, 16 runs: from 12 s (4 atoms, 384 k-points, light settings) to 47 s (8 atoms, 200 k-points, spin-polarised, light settings) on 4 vCPUs (Intel Xeon), summing to 6.4 min.", "r²SCAN single point (8 atoms, 192 k-points, spin-polarised, light settings): 13 s on 16 vCPUs (Intel Xeon).", "r²SCAN relaxation, 2 runs (4 atoms): 14 s (216 k-points, 5 steps) and 27 s (432 k-points, 7 steps) on 4 vCPUs (Intel Xeon).", "r²SCAN relaxation (4 atoms, 2,592 k-points, 5 steps): 18 s on 16 vCPUs (Intel Xeon).", "r²SCAN single point with band energies (4 atoms, 484 k-points, bands at 415 k-points): 26 s on 4 vCPUs (Intel Xeon).", "r²SCAN single point with density of states (4 atoms, 2,000 k-points): 38 s on 4 vCPUs (Intel Xeon).", "r²SCAN+SOC single point with density of states (4 atoms, 2,000 k-points): 44 s on 16 vCPUs (Intel Xeon).", "Together these used 53 vCPU-minutes."]}}